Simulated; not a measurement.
{"title": "GaCH₃(g) → GaCH₃*, on H-covered AlN(0001)", "sort": "adsorption of a growth species", "process": "epitaxy on AlN from the vapour, or its doping, pretreatment or contamination", "equation": "GaCH₃(g) → GaCH₃*", "surface": "H-covered AlN(0001): the face that ends in Al. Three top atoms in four bear H. In the equation, * marks a group on the surface.", "molecules": ["monomethylgallium"], "series": [{"series": "adsorption of a growth species, as the crystal changes (reaction: GaCH₃(g) → GaCH₃*; face: (0001); cover: H; with one top atom in four uncovered)", "what_changes": "the crystal", "here": "AlN"}, {"series": "adsorption of a growth species, as the reaction changes (crystal: AlN; face: (0001); cover: H; with one top atom in four uncovered)", "what_changes": "the reaction", "here": "GaCH₃(g) → GaCH₃*"}, {"series": "adsorption of a growth species, as the face changes (reaction: GaCH₃(g) → GaCH₃*; crystal: AlN; cover: H)", "what_changes": "the face", "here": "(0001), with one top atom in four uncovered"}], "method": {"slab": "The slab has 8 atomic layers, and was built at the bulk's r²SCAN+rVV10 lattice constants. Its lowest two layers are held, as is the underside's ending of H on three dangling bonds in four and BF₃ on the fourth. The top's reconstruction and cover were chosen, and weren't tested against others. For this record DFT relaxed all but the 45 held atoms of the slab's 126 (Al₄₈B₃N₄₈H₁₈F₉), in a periodic cell of 10.75 by 10.75 Å at 120° (1.00 nm²) that is 27.5 Å high.", "dft": "Plane-wave PAW DFT in our DFT code, with a cutoff of 570 eV (around which the plane waves fade out), a 2×2 mesh of k-points shifted from Γ by 0.5 and 0.5 of a step, Gaussian smearing of 0.02 eV and a dipole correction. Each gas is one molecule in a box, at the same cutoff. Structures were converged on r²SCAN+rVV10's own forces, to 0.03 eV/Å unless a doubt says otherwise, by our optimiser, in which a learned potential only chooses the next point. Each energy is then a single point with a search for lower electronic states, magnetic ones included. The values in HSE06-D3(BJ), rev-vdW-DF2, RPBE and ωB97M-V are such single points on r²SCAN+rVV10's structures, and not those methods' own minima or saddles. RPBE has no dispersion term, so can put a state that dispersion binds, as it does a large adsorbed molecule, far too high.", "search": "Where a state's sites or forms were searched, that was done with the potential PET-MAD (PET-MAD-S 1.6, learned from r²SCAN without spin), with D3(BJ) added. DFT relaxed the lowest few, and its lowest is given, passing over any that were seen to have split or swapped atoms. A lower form may exist."}, "known_errors": ["This sort of step hasn't been checked against measurements. Where 17 of our saddles' energies from the gas were set against experiments, mostly for small molecules on silicon and metals, r²SCAN+rVV10 was off by 0.38 eV on average (70% of their mean size), and too low in 16. On the same structures the error was 0.30 eV (55%) in rev-vdW-DF2, 0.28 eV (51%) in RPBE.", "On our structures, mostly of non-metals, VASP's single points repeated 133 of r²SCAN+rVV10's barriers to 0.008 eV on average (1% of their mean size), and 159 reaction energies to 0.012 eV (1%). A finer k-mesh moved such values by under 0.01 eV on average (under 1%), and by 0.17 eV at most.", "Energies are electronic ones, extrapolated to no smearing, with no zero-point, thermal or entropy terms and no spin–orbit coupling. They hold for this slab and coverage, and the slab's size wasn't varied for this case."], "values": [{"quantity": "adsorption energy", "definition": "The energy with the molecule in the lowest place that was found, less that of the surface and the molecule apart, so it's negative where it binds. No path from the gas was calculated. Forms in which it takes a covering atom from the surface, which can lie lower, were passed over.", "eV": {"r²SCAN+rVV10": -2.94, "HSE06-D3(BJ)": -2.99, "rev-vdW-DF2": -2.53, "RPBE": -2.06, "ωB97M-V": -2.64}, "agreement": "The slab's 4 methods with dispersion agree on the sign, and span 0.46 eV, or 16% of r²SCAN+rVV10's value. RPBE, without dispersion, has the same sign as r²SCAN+rVV10."}], "states": {"about": "All of these are r²SCAN+rVV10's, unless a key names another method. An atom's number is its place in the cell, and a bonded neighbour is any atom within about 1.3 times the sum of the covalent radii, which at a saddle can be a mere contact. A slab's gap and edges are those of the whole thin slab at its k-points, surface states and underside included, so they aren't the material's own. Those points omit Γ, so they can overstate even the slab's gap, and serve only to compare states. Where a molecule has no bound empty level, its LUMO is a state of its box. The dipole is the whole cell's, and is positive where its positive end is on top.", "each": [{"state": "the surface", "formula": "Al₄₈B₃N₄₈H₁₈F₉", "forms_relaxed_by_dft": 1, "gap_eV": {"r²SCAN+rVV10": 4.08, "HSE06-D3(BJ)": 4.86}, "band_edges_from_the_vacuum_eV": {"r²SCAN+rVV10": {"highest_filled": -8.15, "lowest_empty": -4.07}, "HSE06-D3(BJ)": {"highest_filled": -8.65, "lowest_empty": -3.79}}, "dipole_e_Å": -0.33}, {"state": "GaCH₃ in the gas", "formula": "GaCH₃", "bonded_neighbours_Å": {"Ga1": "C2 2.02", "C2": "H5 1.10, H3 1.10, H4 1.10, Ga1 2.02"}, "bader_charges_e": {"Ga1": 0.51, "C2": -0.47}, "homo_lumo_gap_eV": {"r²SCAN+rVV10": 3.1, "HSE06-D3(BJ)": 3.63}}, {"state": "GaCH₃ on the surface", "formula": "Al₄₈GaB₃CH₂₁N₄₈F₉", "forms_relaxed_by_dft": 5, "bonded_neighbours_Å": {"Ga127": "C128 1.94, H120 1.95, H125 1.95, Al10 2.50", "C128": "H129 1.09, H130 1.09, H131 1.09, Ga127 1.94"}, "bader_charges_e": {"Ga127": 0.35, "C128": -0.4}, "gap_eV": {"r²SCAN+rVV10": 3.22, "HSE06-D3(BJ)": 3.84}, "band_edges_from_the_vacuum_eV": {"r²SCAN+rVV10": {"highest_filled": -6.48, "lowest_empty": -3.27}, "HSE06-D3(BJ)": {"highest_filled": -6.83, "lowest_empty": -2.98}}, "dipole_e_Å": 0.11, "positions_Å": "Al10 3.56 6.17 16.11; H120 1.17 4.68 17.72; H125 3.47 3.36 17.72; Ga127 2.97 5.15 18.32; C128 2.76 4.80 20.22; H129 2.24 3.86 20.39; H130 3.75 4.76 20.69; H131 2.19 5.61 20.68"}]}, "run_times": ["relaxations with the learned potential PET-MAD and D3(BJ) (131 atoms): 244 s on 8 vCPUs (AMD EPYC).", "r²SCAN+rVV10 relaxation in our DFT code, with the learned potential PET-MAD choosing the steps, 6 runs (126 to 131 atoms): 91 to 554 s each on 16 vCPUs (AMD EPYC 9755, Intel Xeon, Intel Xeon Platinum 8488C).", "r²SCAN+rVV10 single point in our DFT code, with a search for lower electronic states, 6 runs (126 to 131 atoms): 93 to 310 s each on 16 vCPUs (AMD EPYC, Intel Xeon).", "rev-vdW-DF2 single point in our DFT code, with a search for lower electronic states, 2 runs (126 to 131 atoms): 65 to 193 s each on 16 vCPUs (AMD EPYC, Intel Xeon).", "RPBE single point in our DFT code, with a search for lower electronic states, 2 runs (126 to 131 atoms): 75 to 130 s each on 16 vCPUs (Intel Xeon).", "HSE06-D3(BJ) single point in our DFT code, with a search for lower electronic states, 2 runs (126 to 131 atoms): 412 to 1,010 s each on 16 vCPUs (AMD EPYC, AMD EPYC 9755).", "ωB97M-V single point in our DFT code, with a search for lower electronic states, 2 runs (126 to 131 atoms): 1,345 to 1,633 s each on 16 vCPUs (AMD EPYC, AMD EPYC 9R45).", "r²SCAN+rVV10 relaxation of a molecule in our DFT code, with the learned potential PET-MAD choosing the steps (5 atoms): 35 s on 8 vCPUs (AMD EPYC).", "r²SCAN+rVV10 single point of a molecule in our DFT code, with a search for lower electronic states (5 atoms): 47 s on 8 vCPUs (AMD EPYC).", "rev-vdW-DF2 single point of a molecule in our DFT code, with a search for lower electronic states (5 atoms): 20 s on 8 vCPUs (AMD EPYC).", "RPBE single point of a molecule in our DFT code, with a search for lower electronic states (5 atoms): 14 s on 8 vCPUs (AMD EPYC).", "HSE06-D3(BJ) single point of a molecule in our DFT code, with a search for lower electronic states (5 atoms): 26 s on 8 vCPUs (AMD EPYC).", "ωB97M-V single point of a molecule in our DFT code, with a search for lower electronic states (5 atoms): 63 s on 8 vCPUs (AMD EPYC)."]}